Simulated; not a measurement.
{"formula": "Ta4AlC3", "space_group": "P6_3/mmc", "property": "a calculation that gave no result", "of": "the optical frequencies, with the atoms that move in each", "method": {"name": "lattice dynamics at Γ, starting from the crystal as relaxed in r²SCAN-L", "program": "VASP 6.6.1", "in_general": "The harmonic frequencies at the zone centre of the primitive cell are calculated in the ground state's own method and magnetic order, for a metal or an insulator. They leave out the longitudinal shift, anharmonicity and the rest of the zone, so they can't show that a crystal is stable. Against 15 or more crystals' measurements, r²SCAN's and HSE06's highest frequency was typically 2 or 3% off, more if soft. Our DFT code gives the force constants, or VASP the forces on displaced atoms, from which our own scripts take them. The scripts impose the crystal's symmetry and the acoustic sum rule, and find the modes.", "caveats": ["Two forms have this group. This is α, of the Ti₄AlN₃ type, and β is calculated apart."]}, "notes": ["Its times may leave out other runs that it had begun."], "structure": {"cell": {"a": 3.135, "c": 24.182}, "sites": [["Ta", "4e", 0, 0, 0.158], ["Ta", "4f", "1/3", "2/3", 0.0554], ["Al", "2c", "1/3", "2/3", 0.25], ["C", "2a", 0, 0, 0], ["C", "4f", "1/3", "2/3", 0.6081]], "relaxed_in": "r²SCAN-L", "starting_structure": "a measured one from the Crystallography Open Database"}, "notes_on_the_results": {"notes": ["The electrons did not reach self-consistency in VASP."]}, "run_times": {"this_calculation": ["VASP, r²SCAN-L forces in one displaced cell for Γ phonons, 4 runs (16 atoms, 512 k-points): 27 to 85 min each on 16 vCPUs, summing to 3.8 h.", "VASP, r²SCAN-L forces in one displaced cell for Γ phonons, with its SCF unconverged (16 atoms, 512 k-points): 1.7 h on 16 vCPUs (AMD EPYC).", "Together these used 88 vCPU-hours."]}}